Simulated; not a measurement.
{"formula": "CaMnN3", "space_group": "Cmcm", "property": "relaxed structure and formation energy", "method": {"name": "r²SCAN", "program": "dft", "known_error": "On magnetic metals in our tests, it missed measured formation enthalpies by 0.08 eV per atom and volumes by 2% on average. Its competing phases and elements may have used any of our builds. Put on one zero, their energies agreed within 0.13 meV per atom in nine of ten, but about one magnetic run in fifty ended in another state."}, "notes": ["A learned potential took the relaxation's first steps, and DFT finished it. No distortion of lower symmetry was looked for, except any that an order of spins or orbitals brings, so the crystal may be unstable against one.", "The hull is built from a list of measured and predicted phases of these elements, in the same method. Most of those were relaxed by a learned potential and then loosely by DFT, which in a few left the potential's cell as it was.", "In our tests the cohesive energies of 22 transition metals missed by 0.4 eV per atom on average, and a compound carries its elements' errors in proportion.", "The states at the Fermi level are averaged over about 0.1 eV.", "A label such as N1 counts that element's sites, in the structure's order.", "The formation energy is relative to fcc Ca, antiferromagnetic δ-Mn (lower in r²SCAN than its usual form) and N₂ molecules.", "Our list of phases has no other structure of this formula, so none was compared.", "r²SCAN can give a metal moments that are too large, or that the real one lacks, and can choose the wrong order."], "caution": "Some of these results are doubtful; see the notes after them.", "values": {"formation_energy_eV_per_atom": -0.551, "energy_above_hull_meV_per_atom": 159, "cohesive_energy_eV_per_atom": 4.49, "band_gap_eV": 0.0, "states_at_fermi_level_per_eV_per_atom": 0.29, "unenhanced_sommerfeld_coefficient_mJ_per_K2_per_mol_of_atoms": 0.68, "density_g_per_cm3": 3.61, "volume_Å3_per_atom": 12.61, "magnetic_order": "antiferromagnetic", "kind_of_order_is_decided_in_this_method": true, "net_moment_μB_per_formula_unit": 0.0, "dimensions_of_bonding": 3, "is_polar": false, "nearest_neighbours_Å": {"N–N": 1.25, "Mn–N": 1.76, "Ca–N": 2.46}, "neighbours": {"Ca": "10 N (2 at 2.46, 4 at 2.80 and 4 at 2.97 Å, the nearest two 68° apart) [2 more N at 3.32 Å]", "Mn": "4 N (2 at 1.76 and 2 at 1.81 Å) [MnN₄ tetrahedron, angles 99 to 114°]", "N1": "2 Mn at 1.76 Å (180° apart) and 4 Ca at 2.80 Å", "N2": "1 N at 1.25 Å, 1 Mn at 1.81 Å (N–N–Mn 139°) and 3 Ca (1 at 2.46 and 2 at 2.97 Å)"}, "shortest_distances_of_other_pairs_Å": {"Ca–Mn": 3.18, "Mn–Mn": 3.52, "Ca–Ca": 3.92}, "lowest_mixture_of_other_formulas": [{"formula": "Ca2MnN3", "space_group": "P-1", "share_of_atoms": 0.6, "formation_energy_eV_per_atom": -0.981, "structure_is_by_analogy": true}, {"formula": "N2", "space_group": "Pa-3", "share_of_atoms": 0.2, "formation_energy_eV_per_atom": -0.016, "structure_is_from": "the Materials Project"}, {"formula": "MnN", "space_group": "Fm-3m", "share_of_atoms": 0.2, "formation_energy_eV_per_atom": -0.587, "structure_is_from": "the Materials Project"}], "energy_above_that_mixture_meV_per_atom": 159}, "structure": {"cell": {"a": 3.996, "b": 11.391, "c": 5.539}, "sites": [["Ca", "4c", 0, 0.3782, 0.25], ["Mn", "4c", 0, 0.0954, 0.25], ["N", "4a", 0, 0, 0], ["N", "8g", 0.1565, 0.6992, 0.25]], "relaxed_in": "r²SCAN", "before_relaxation": {"source": "a calculated one from the Alexandria database", "space_group": "Cmcm", "cell": {"a": 4.059, "b": 11.376, "c": 5.503}, "sites": [["Ca", "4c", 0, 0.3755, 0.25], ["Mn", "4c", 0, 0.0945, 0.25], ["N", "4a", 0, 0, 0], ["N", "8g", 0.1546, 0.6956, 0.25]]}}, "notes_on_the_results": {"notes": ["Through its 10 N, Ca shares edges with 10 Ca and 7 Mn, and corners with 4 Ca. Through its 4 N, Mn shares edges with 7 Ca, and corners with 2 Mn (Mn–N–Mn 180°).", "It has no gap, as the valence and conduction bands overlap, by at least 0.57 eV.", "Without a U, r²SCAN may turn an insulating nitride with moments into a metal: in our tests HSE06 opened a gap of over 0.3 eV in 12 of 40 such metals."]}, "run_times": {"relaxation_and_ground_state": ["The learned potential PET-OMat, first guess at the structure, which DFT may not use (10 atoms): 11 s on 4 vCPUs (AMD EPYC).", "r²SCAN single point, 10 runs (10 atoms): from 11 s (360 k-points, light settings) to 29 s (320 k-points, spin-polarised, light settings) on 4 vCPUs (AMD EPYC), summing to 3.3 min.", "r²SCAN single point, 21 runs (spin-polarised): from 10 s (10 atoms, 420 k-points, light settings) to 41 s (20 atoms, 375 k-points) on 16 vCPUs (AMD EPYC), summing to 5.8 min.", "r²SCAN relaxation, 8 runs (spin-polarised): from 15 s (10 atoms, 320 k-points, 7 steps) to 40 s (20 atoms, 160 k-points, 9 steps) on 16 vCPUs (AMD EPYC), summing to 3.7 min.", "r²SCAN single point with band energies, 4 runs (10 atoms, 756 k-points, spin-polarised): from 20 s (bands at 10 k-points) to 55 s (bands at 991 k-points) on 16 vCPUs (AMD EPYC), summing to 2.3 min.", "Together these used 3.4 vCPU-hours."]}}